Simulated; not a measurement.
{"formula": "InGaP2", "space_group": "R3m", "property": "Seebeck coefficient against doping and temperature", "of": {"carriers": "electrons"}, "method": {"name": "Boltzmann equation at a constant relaxation time, on r²SCAN's bands with spin–orbit coupling", "program": "The DFT code and BoltzTraP2 26.3.1"}, "notes": ["BoltzTraP2 interpolated the bands from 258 k-points that symmetry leaves distinct, and misses further points near the edges by about 1 meV.", "Each mass is that of one parabolic band with as many electrons and the same conductivity or Seebeck coefficient.", "The values without an axis are for grains of all orientations side by side.", "While one sign of carrier conducts, the coefficient depends on how the relaxation time changes with energy, and not on its length. The second set of values has scattering in proportion to the density of states, which in doped crystals missed measurements by more, nearly always falling short, and sometimes had the wrong sign.", "Doping only moves the Fermi level in the static crystal's bands, which is crude at 10²¹ per cm³. Phonon drag and polarons are left out, and whether the crystal can be so doped or so heated isn't calculated."], "caution": "Some of these results are doubtful; see the notes after them.", "structure": {"cell": {"a": 4.014, "c": 19.761}, "sites": [["In", "3a", 0, 0, 0], ["Ga", "3a", 0, 0, 0.4997], ["P", "3a", 0, 0, 0.1293], ["P", "3a", 0, 0, 0.6187]], "relaxed_in": "r²SCAN", "starting_structure": "a calculated one from the Materials Project"}, "values": {"net_doping_per_cm3": [1e+18, 1e+19, 1e+20, 1e+21], "seebeck_coefficient_microvolt_per_K": {"300 K": [-226, -81, -41, null], "600 K": [-324, -154, -93, null], "900 K": [-406, -230, -144, null]}, "seebeck_coefficient_with_scattering_by_density_of_states_microvolt_per_K": {"300 K": [-171, -39, 11, null], "600 K": [-255, -85, 11, null], "900 K": [-312, -129, -4, null]}, "seebeck_coefficient_by_axis_microvolt_per_K": {"a": {"300 K": [-228, -84, -43, null], "600 K": [-329, -159, -94, null], "900 K": [-413, -236, -144, null]}, "c": {"300 K": [-217, -69, -22, null], "600 K": [-304, -129, -81, null], "900 K": [-375, -197, -145, null]}}, "conductivity_over_relaxation_time_1e18_per_ohm_m_s": {"300 K": [0.22, 1.9, 13, null], "600 K": [0.2, 1.8, 12, null], "900 K": [0.17, 1.6, 12, null]}, "conductivity_over_relaxation_time_by_axis_1e18_per_ohm_m_s": {"a": {"300 K": [0.26, 2.3, 17, null], "600 K": [0.24, 2.2, 16, null], "900 K": [0.21, 2.0, 15, null]}, "c": {"300 K": [0.14, 1.1, 3.6, null], "600 K": [0.11, 0.94, 3.9, null], "900 K": [0.087, 0.76, 4.1, null]}}, "undoped_seebeck_coefficient_microvolt_per_K": {"600 K": -502, "900 K": -315}, "undoped_seebeck_coefficient_with_scattering_by_density_of_states_microvolt_per_K": {"600 K": -879, "900 K": -583}, "undoped_seebeck_coefficient_by_axis_microvolt_per_K": {"a": {"600 K": -481, "900 K": -319}, "c": {"600 K": -595, "900 K": -296}}, "undoped_conductivity_over_relaxation_time_1e18_per_ohm_m_s": {"600 K": 0.00012, "900 K": 0.0072}, "undoped_conductivity_over_relaxation_time_by_axis_1e18_per_ohm_m_s": {"a": {"600 K": 0.00015, "900 K": 0.0089}, "c": {"600 K": 6.6e-05, "900 K": 0.0037}}, "undoped_carriers_of_each_sign_per_cm3": {"600 K": 470000000000000.0, "900 K": 3.2e+16}, "fermi_level_above_the_conduction_band_bottom_eV": {"300 K": [0.01, 0.12, 0.41, null], "600 K": [-0.06, 0.1, 0.38, null], "900 K": [-0.15, 0.05, 0.33, null]}, "conductivity_mass_in_electron_masses": {"300 K": [0.13, 0.15, 0.22, null], "600 K": [0.14, 0.16, 0.23, null], "900 K": [0.17, 0.18, 0.24, null]}, "seebeck_mass_in_electron_masses": {"300 K": [0.12, 0.13, 0.3, null], "600 K": [0.13, 0.15, 0.35, null], "900 K": [0.17, 0.19, 0.42, null]}, "highest_power_factor_over_relaxation_time_1e10_W_per_m_K2_s": {"300 K": 6.4, "600 K": 24, "900 K": 49}, "doping_at_that_power_factor_per_cm3": {"300 K": 2e+20, "600 K": 3e+20, "900 K": 3e+20}, "seebeck_coefficient_at_that_power_factor_microvolt_per_K": {"300 K": -53, "600 K": -94, "900 K": -125}, "with_a_coefficient_of_at_least_100_microvolt_per_K": {"highest_power_factor_over_relaxation_time_1e10_W_per_m_K2_s": {"300 K": 1.4, "600 K": 5.2}, "doping_at_that_power_factor_per_cm3": {"300 K": 4e+18, "600 K": 3e+19}, "seebeck_coefficient_at_that_power_factor_microvolt_per_K": {"300 K": -133, "600 K": -101}}, "gap_of_these_bands_eV": 1.06}, "ground_state": {"method": "r²SCAN", "program": "dft", "energy_above_hull_meV_per_atom": 42, "magnetic_order": "none"}, "notes_on_the_results": {"notes": ["The bands have a gap of 1.06 eV, against a gap of 1.09 eV without spin–orbit coupling.", "Within 0.3 eV of their bottom, the conduction bands have minima at Γ (one valley).", "The undoped values hang on the gap, and the coefficient above all on the assumption that electrons and holes have the same relaxation time. At 600 and 900 K they hold only for a perfect crystal, since a real one's defects can outnumber so few carriers. At 600 K the coefficient can be tens of μV/K off, since the sums count no state over 18 kT from the Fermi level. At 300 K the gap is too wide for the sums to give them.", "A null Seebeck coefficient at one doping is where the Fermi level would lie over 0.5 eV beyond the gap, which wasn't calculated.", "The highest power factor is sought among the dopings of 10¹⁷ to 10²¹ per cm³ that give the coefficient the carriers' own sign, and leave the Fermi level within 0.5 eV of the gap. At 300, 600 and 900 K it is still rising at one of those limits. At 300 and 600 K its coefficient is under 100 μV/K in size, so the carriers' own conduction of heat would leave a poor thermoelectric.", "The remaining notes are on the crystal's structure and ground state.", "Another structure of this formula, one from Alexandria in space group I-42d, lies 30 meV per atom below the crystal.", "At its size, the gap in r²SCAN is typically 20 to 40% too narrow, by our tests, and can be under half the real one."], "on_the_method": {"known_error": "In our only tests with gaps over 1 eV in r²SCAN, on three oxides and TiCoSb, whose gaps reach 2.2 eV, it fell short of all 14 measured coefficients, typically by a third."}}, "run_times": {"this_property": ["r²SCAN+SOC single point with band energies, 2 runs (4 atoms, 108 k-points): 9 s (bands at 16 k-points) and 16 s (bands at 58 k-points) on 4 vCPUs (AMD EPYC).", "r²SCAN+SOC single point with band energies, 2 runs (4 atoms, 108 k-points): 9 s (bands at 121 k-points) and 12 s (bands at 95 k-points) on 16 vCPUs (AMD EPYC).", "BoltzTraP2, band interpolation and Boltzmann transport (4 atoms, 12 bands, 258 irreducible k-points): 25 s on 4 vCPUs (AMD EPYC).", "BoltzTraP2, band interpolation and search for valleys (4 atoms, 12 bands, 258 irreducible k-points): 22 s on 4 vCPUs (AMD EPYC).", "Together these used 10 vCPU-minutes."]}}